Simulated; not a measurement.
{"formula": "TiFeRuSi", "space_group": "F-43m", "property": "point defect", "of": {"defect": "B on Si's site"}, "method": {"name": "r²SCAN supercell at one k-point, searched from several starting structures in PBEsol, corrected for its size, and set against HSE06's band edges", "program": "VASP 6.6.1, with our DFT code for the band edges and the permittivity, and pydefect 0.10.1 for the correction", "known_error": "Twenty-four acceptors' levels were 0.26 eV from measured ones on average, and mostly too deep; formation energies were 0.5 eV off for Schottky and Frenkel pairs, nearly all in halides, and a like calculation of neutral oxygen vacancies was 0.8 eV off."}, "notes": ["Charges from +1 to −1 were calculated, in a supercell of 64 atoms whose images lie 10.1 Å apart. There, at one mean-value k-point, away from Γ, VASP relaxed seven defect structures with PBEsol, and then, with r²SCAN, the best at each charge that the defect held. A relaxation stops, often at its first step in the second functional, once it is predicted to gain under 4 meV more in the first or 8 meV in the second, and that gain is counted. One that runs out of steps may have up to 50 meV left. The size correction (after Kumagai and Oba) uses a static permittivity of 52.", "This method can miss carriers that trap themselves on low-spin Co in its oxides, so it may miss one on Fe and Ru here, and a shallow level may in truth be deep.", "Only the nearest neighbours are listed, so longer bonds may be left out. HSE06 may make the gap of a non-magnetic compound of Fe far too wide, as it does pyrite's by over 1 eV, so levels may lie nearer one edge or both than is given. The edges' error also passes into the formation energies of charged states, and of those with a shallow or localised carrier.", "The remaining notes are on the crystal's structure and ground state.", "r²SCAN puts the magnetic metals Cr, Fe and Co too low in energy beside many of their compounds, so one that has been made can seem unstable, most of all where that element is among its competing phases.", "In an intermetallic compound, boride, carbide or silicide of a transition metal, the gap in r²SCAN can be too wide as well as too narrow."], "caution": "Some of these results are doubtful; see the notes after them.", "values": {"host_band_gap_eV": 1.37, "stable_charges": [0, -1], "transition_levels": [{"charges": "0/-1", "above_valence_band_eV": 0.0, "below_conduction_band_eV": 1.37, "kind": "shallow acceptor"}], "formation_energy_with_fermi_level_at_valence_band_top_eV": {"0": 2.94, "-1": 2.95}, "formation_energy_with_fermi_level_in_mid_gap_eV": 2.26, "growth_for_these_energies": {"favours_the_defect": "most", "chemical_potentials_from_elements_at_0_K_eV": {"B": -1.27, "Si": -1.29}, "in_equilibrium_with": ["the phases into which the crystal would decompose, in its place", "elemental Fe", "solid Fe₂TiSi from the Materials Project", "solid TiB₂ from the Materials Project", "solid Ti₂Fe₃Si (structure by analogy)"]}}, "structure": {"cell": {"a": 5.821}, "sites": [["Ti", "4a", 0, 0, 0], ["Fe", "4c", 0.25, 0.25, 0.25], ["Ru", "4d", 0.75, 0.75, 0.75], ["Si", "4b", 0.5, 0.5, 0.5]], "relaxed_in": "r²SCAN", "starting_structure": "a calculated one from the Open Quantum Materials Database"}, "ground_state": {"method": "r²SCAN", "program": "our DFT code", "energy_above_hull_meV_per_atom": 39, "magnetic_order": "none"}, "notes_on_the_results": {"notes": ["Aligned by the mean electrostatic potential, HSE06's valence-band top lies 0.40 eV below r²SCAN's, and its conduction-band bottom 0.37 eV above r²SCAN's, whose gap is 0.61 eV with the supercell's settings. Unless it is said below, a deep level stays put while those edges move, so its depth changes by that edge's shift.", "The level (0/−1) is shallow: no deeper state of its hole was found by a search that began in PBEsol, and a hydrogen-like model with a calculated band mass of 0.43 free-electron masses binds it by under 0.01 eV.", "At a charge of −1, it has 4 Ru at 2.49 Å, 4 Fe at 2.50 Å and 6 Ti at 2.88 Å, where Si had 4 Fe at 2.52 Å, 4 Ru at 2.52 Å and 6 Ti at 2.91 Å.", "These energies put the crystal 39 meV per atom above its competing phases of other formulas, so it is taken as level with them, which narrows the chemical potentials' range or fixes them."]}, "run_times": {"this_property": ["Our DFT code, r²SCAN single point (4 atoms, 6×6×6 k-mesh): 5 s on 4 vCPUs (AMD EPYC).", "Our DFT code, HSE06 single point with band energies (4 atoms, 7×7×7 k-mesh, bands at 2 k-points): 20 s on 16 vCPUs (AMD EPYC).", "Our DFT code, r²SCAN single point with band energies (4 atoms, 7×7×7 k-mesh, bands at 4 k-points): 5 s on 4 vCPUs (AMD EPYC).", "Our DFT code, r²SCAN DFPT Γ-point phonons, permittivity and Born charges with their ground state (4 atoms, 9×9×9 k-mesh, further k-points of its own for the field's response): 31 s on 4 vCPUs (AMD EPYC).", "pydefect, finite-size charge corrections, 6 runs: 2 to 3 s each on 4 vCPUs (AMD EPYC), summing to 15 s.", "Its runs, timed or not, include those on the perfect crystal, and any on an element, but not those behind its hull of competing phases."]}}